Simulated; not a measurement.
{"formula": "Ag2InBS4", "space_group": "I-4", "property": "point defect", "of": {"defect": "Si on B's site"}, "method": {"name": "r²SCAN supercell at one k-point, searched from several starting structures in PBEsol, corrected for its size, and set against HSE06's band edges", "program": "VASP 6.6.1, with our DFT code for the band edges and the permittivity, and pydefect 0.10.1 for the correction"}, "notes": ["Charges from +1 to −1 were calculated, in a supercell of 48 atoms whose images lie 10.3 Å apart. There, at one mean-value k-point, away from Γ, VASP relaxed ten defect structures with PBEsol, and then, with r²SCAN, the best at each charge that the defect held. A relaxation stops, often at its first step in the second functional, once it is predicted to gain under 4 meV more in the first or 8 meV in the second, and that gain is counted. One that runs out of steps may have up to 50 meV left. The size correction (after Kumagai and Oba) uses a static permittivity of 9.6 to 10.1 by axis.", "Only the nearest neighbours are listed, so longer bonds may be left out.", "The remaining notes are on the crystal's structure and ground state.", "r²SCAN puts Cu's and Ag's filled d levels too high, so such a compound's gap is typically 0.6 to 1.1 eV too narrow, and can close."], "caution": "Some of these results are doubtful; see the notes after them.", "values": {"host_band_gap_eV": 2.15, "stable_charges": [1], "further_charges_may_be_stable": true, "transition_levels": [], "formation_energy_with_fermi_level_at_valence_band_top_eV": {"+1": -0.61}, "formation_energy_with_fermi_level_in_mid_gap_eV": 0.46, "growth_for_these_energies": {"favours_the_defect": "most", "chemical_potentials_from_elements_at_0_K_eV": {"Si": -1.59, "B": -0.54}, "in_equilibrium_with": ["the phases into which the crystal would decompose, in its place", "elemental Ag", "solid AgBS₂ (structure by analogy)", "solid B₂S₃ from our own calculations", "solid Ag₈SiS₆ from the Materials Project"]}}, "structure": {"cell": {"a": 5.657, "c": 10.108}, "sites": [["Ag", "2a", 0, 0, 0], ["Ag", "2c", 0, 0.5, 0.25], ["In", "2b", 0, 0, 0.5], ["B", "2d", 0, 0.5, 0.75], ["S", "8g", 0.1993, 0.2954, 0.6437]], "relaxed_in": "r²SCAN", "starting_structure": "a calculated one, made by putting other elements into a structure from the Materials Project or the Crystallography Open Database and relaxing it with the learned potential PET-OMat"}, "ground_state": {"method": "r²SCAN", "program": "our DFT code", "energy_above_hull_meV_per_atom": 23, "magnetic_order": "none"}, "notes_on_the_results": {"notes": ["Aligned by the mean electrostatic potential, HSE06's valence-band top lies 0.50 eV below r²SCAN's, and its conduction-band bottom 0.19 eV above r²SCAN's, whose gap is 1.46 eV with the supercell's settings. Unless it is said below, a deep level stays put while those edges move, so its depth changes by that edge's shift.", "At a charge of +1, it has 4 S at 2.11 Å, where B had 4 S at 1.94 Å. At a charge of −1, it has 4 S at 2.09 to 2.15 Å, where B had 4 S at 1.94 Å, and one In atom has moved 1.1 Å away from the defect's site.", "These energies put the crystal 23 meV per atom above its competing phases of other formulas, which is within the functional's error, so it is taken as level with them, which narrows the chemical potentials' range or fixes them.", "At a charge of −1 at least one starting structure didn't settle, or rearranged the whole cell, and is left out.", "At a charge of −1, but for the move of the conduction-band bottom to HSE06's, electrons are bound hardly more deeply than in the perfect crystal, if at all, and may lie on the host. So that charge isn't counted. Whether a charge more negative than +1 is stable isn't known, since that turns on an energy that this method can't give.", "These numbers aren't settled, and are only for information. With the Fermi level at the valence-band top, the formation energy came out at 3.44 eV at a charge of −1. Counted from the valence-band top, the runs put the level (+1/−1) at 2.02 eV.", "With the Fermi level less than 0.61 eV above the valence-band top its energy is below zero, so it would form until it had pushed the Fermi level back."], "on_the_method": {"known_error": "Twenty donors' levels were 0.15 eV from measured ones on average, but the seven deeper than 0.1 eV were 0.4 off and the worst 1.4; formation energies were 0.5 eV off for Schottky and Frenkel pairs, nearly all in halides, and a like calculation of neutral oxygen vacancies was 0.8 eV off."}}, "run_times": {"this_property": ["Our DFT code, r²SCAN single point (8 atoms, 4×4×4 k-mesh): 4 s on 4 vCPUs (AMD EPYC 9R45).", "Our DFT code, HSE06 single point with band energies (8 atoms, 5×5×5 k-mesh, bands at 2 k-points): 61 s on 16 vCPUs (AMD EPYC).", "Our DFT code, r²SCAN single point with band energies (8 atoms, 5×5×5 k-mesh, bands at 4 k-points): 8 s on 4 vCPUs (AMD EPYC).", "Our DFT code, r²SCAN DFPT Γ-point phonons, permittivity and Born charges with their ground state (8 atoms, 5×5×5 k-mesh, further k-points of its own for the field's response): 37 s on 16 vCPUs (AMD EPYC).", "pydefect, finite-size charge corrections, 12 runs: 2 s each on 4 vCPUs (Intel Xeon), summing to 24 s.", "Its runs, timed or not, include those on the perfect crystal, and any on an element, but not those behind its hull of competing phases."]}}